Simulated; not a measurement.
{"film": "amorphous In–Ga–Zn oxide (In:Ga:Zn = 1:3:2)", "defect": "one added H", "method": "Plane-wave PAW DFT in VASP 6.6.1, with the potentials In_d, Ga_d_GW, Zn, O and H, at 450 eV, in a periodic amorphous cell of about 72 metal atoms, made self-consistent at the one k-point (¼, ¼, ¼). Each run begins with a rough one in PBEsol, which in a charged cell gives a BRMIX warning, as it starts from neutral atoms. Every run is a single point at a structure that r²SCAN relaxed in our DFT code, in a cell that a learned potential had quenched. A defect's structure is a minimum from a search about one site. It needn't be the lowest there, nor its charge the stable one. The cell has one defect for about 100 O, and a uniform background cancels any charge. Its O are matched to the perfect film's by the least movement, which also names any vacant site, and a distance from the defect is from the nearest of that site and its H. r²SCAN and LAK are meta-GGAs, and HSE06 is a screened hybrid. A quadrupole coupling, as NMR sees it, is C_Q = eQV_zz/h, where V_zz is the largest principal value in size of the electric field gradient at the nucleus, with the atoms at rest and no spin. η is that tensor's asymmetry, from 0 to 1, and near 1 the sign of C_Q means little. Q is 2.85783 for ²H, −25.58 for ¹⁷O, 772 for ¹¹⁵In, 107 for ⁷¹Ga and 122 for ⁶⁷Zn, in mb (Pyykkö, Mol. Phys. 116, 1328, 2018), the last good to 8%. The cores are frozen, so their polarisation is left out. The atoms described are any H, any hydroxyl's O, the nearest metal to any H on metal and, where electrons are trapped, the nearby metal or pair of metals whose spheres gain most s electrons in r²SCAN. Beside an H, those must also match the metals that hold the electrons in our DFT code. If that leaves no O or no metal, the most changed one is added, which is that within 4 Å whose 1s level the defect moves most, up or down. In, Ga and Zn count as bonded to O within 2.65, 2.35 and 2.5 Å, and to H within 2.45, 2.2 and 2.25, and H to O within 1.3.", "film's_making": "The film is modelled by 8 cubic, periodic and stoichiometric cells of 168 atoms, with no surface and no hydrogen of their own. A learned potential cooled each from a melt, at 10 K/ps from 1,900 to 700 K, at no pressure. r²SCAN relaxed the cells to zero pressure, though a cube keeps a shear stress of about 1 GPa, and aged them: it put a vacancy (neutral, and +2) or a proton at each O, or a hydride beside each metal atom, relaxed, undid that and relaxed again, and kept any form that was over 0.04 eV lower with no O–O or metal–metal bond. A wider search can still find lower ones. A sputtered or ALD film isn't made so, and its structure may differ.", "known_errors": "Against PySCF's r²SCAN with all electrons in 11 small molecules, the gradients at In, Ga and Zn were on average 10 to 12% too small with the usual potentials, and 2 to 4% with semicore ones, which free the next s and p shells. With either they were about 4% too small at O, and 3% too large at H. In four cells of amorphous InGaZnO₄, semicore potentials raised In's by 10%, Ga's by 9% and Zn's by 4%. No value here is corrected for that. In five defects' cells with the usual potentials, a cutoff of 600 eV or four k-points moved an element's in r²SCAN by under 1% on average. No larger cell was tried, and no second code has repeated a film.", "lab_check": "Against seven measured couplings of Zn, Ga and O in crystalline oxides and hydroxides, r²SCAN's median miss was 20%, which misses our bar of 15%, LAK's 20% and HSE06's 18%. r²SCAN's were 20 to 26% too small at three Ga, 43% at the one Zn, and up to 17% too large at three O. With semicore potentials, which we tried afterwards, its median miss was 18%. We found none at In or H, or in a film.", "series": "Quadrupole couplings: added H atoms in amorphous In–Ga–Zn oxide (In:Ga:Zn = 1:3:2)", "cell": {"name": "cell 4, site 145", "atoms_with_no_defect": "In12 Ga36 Zn24 O96", "side_Å": 12.92, "film's_density_g/cm³": 5.48}, "charge": "−1", "hydrogen_is": "H on metal", "atoms_within_4_Å_of_the_defect_or_described_below,_by_their_numbers_in_this_cell,_xyz_in_Å": "H 168: 0.00 0.00 0.00; Zn 54: -0.57 -1.64 -0.29; In 4: 0.82 1.17 -1.14; O 77: -2.25 -0.82 0.14; O 154: 2.55 0.28 -0.12; Ga 24: -2.38 0.85 -0.77; O 88: 0.82 -2.39 0.91; O 123: -1.15 1.35 -2.04; Zn 66: 2.13 -0.99 1.62; O 145: 0.12 2.99 -0.27; Zn 65: -2.43 0.09 1.83; O 72: 1.11 -0.53 -2.92; O 151: -0.42 -2.73 -1.92; O 111: 0.81 -0.64 3.23; Zn 68: 2.86 -0.94 -1.65; O 113: -2.85 1.80 0.75; Ga 12: 0.34 1.11 3.44; O 98: -1.47 1.16 3.20; O 159: 1.17 2.54 2.63; O 95: 1.96 2.28 -2.51; Ga 21: -0.15 -1.80 -3.48; Ga 46: 1.10 3.65 1.14", "about_this_form": ["This form came from a search for H on metal, which usually isn't the lowest at this charge: in r²SCAN a hydroxyl beside a metal–metal bond is often lower."], "nuclei": [{"nucleus": "²H of atom 168", "is": "an H on metal", "neighbours_(and_how_many_O_each_metal_has)": "Zn at 1.76 Å (3 O), In at 1.83 Å (5 O); nearest O at 2.40 and 2.57 Å", "C_Q_MHz": {"r²SCAN": 0.056, "LAK": 0.058, "HSE06": 0.058}, "η": {"r²SCAN": 0.22, "LAK": 0.2, "HSE06": 0.25}}, {"nucleus": "¹⁷O of atom 154", "is": "the most changed O within 4 Å", "neighbours_(and_how_many_O_each_metal_has)": "Zn at 1.98 Å (4 O), Ga at 2.04 Å (5 O), In at 2.20 Å (5 O), Zn at 2.20 Å (5 O)", "from_the_defect_Å": 2.57, "in_the_perfect_film": "Zn at 2.01 Å (4 O), In at 2.04 Å (5 O), Zn at 2.09 Å (4 O), Zn at 2.12 Å (5 O)", "moved_from_there_Å": 1.13, "in_the_perfect_film_in_r²SCAN": {"C_Q_MHz": -3.15, "η": 0.38}, "C_Q_MHz": {"r²SCAN": -2.18, "LAK": -2.03, "HSE06": -2.26}, "η": {"r²SCAN": 0.79, "LAK": 0.78, "HSE06": 0.81}}, {"nucleus": "⁶⁷Zn of atom 54", "is": "the nearest metal to an H on metal", "neighbours": "O at 1.92, 1.96 and 1.98 Å; H at 1.76 Å; nearest metal Ga at 2.96 Å", "from_the_defect_Å": 1.76, "in_the_perfect_film": "O at 1.89, 1.96, 1.97 and 2.09 Å; nearest metal Zn at 3.00 Å", "moved_from_there_Å": 0.51, "in_the_perfect_film_in_r²SCAN": {"C_Q_MHz": 22.6, "η": 0.53}, "C_Q_MHz": {"r²SCAN": 29.2, "LAK": 29.4, "HSE06": 29.3}, "η": {"r²SCAN": 0.58, "LAK": 0.57, "HSE06": 0.61}}], "other_atoms_within_4_Å": {"columns": "the atom (and its neighbours), its distance from the defect in Å, C_Q in MHz in the perfect film in r²SCAN, the same here in r²SCAN, LAK and HSE06, and η here in r²SCAN", "rows": ["In 4 (5 O and 1 H, was 5 O) 1.83 -214 274 272 287 0.80", "O 77 (GaZn2) 2.40 4.42 2.69 2.56 2.75 0.22", "Ga 24 (4 O) 2.64 19.9 -16.0 -15.9 -16.5 0.89", "O 88 (GaZn2, was Ga2Zn2) 2.68 -2.87 3.94 3.76 4.04 0.68", "O 123 (InGa2) 2.70 5.91 5.70 5.34 5.90 0.80", "Zn 66 (5 O) 2.85 -15.3 -20.5 -21.2 -21.0 0.26", "O 145 (In2Ga) 3.00 4.44 4.83 4.49 5.01 0.43", "Zn 65 (4 O) 3.05 21.9 31.1 31.7 31.4 0.39", "O 72 (InGaZn2) 3.17 -3.99 -4.32 -4.03 -4.52 0.67", "O 151 (InGaZn) 3.36 5.83 5.74 5.27 5.97 0.47", "O 111 (Ga2Zn) 3.39 5.35 5.41 5.03 5.62 0.61", "Zn 68 (4 O) 3.43 24.4 25.7 26.2 26.3 0.74", "O 113 (Ga2Zn) 3.46 -4.42 -4.72 -4.50 -4.85 0.62", "Ga 12 (4 O) 3.64 13.5 15.4 15.3 16.0 0.66", "O 98 (Ga2Zn) 3.71 4.69 5.03 4.69 5.19 0.25", "O 159 (Ga2Zn) 3.84 5.68 5.51 5.17 5.71 0.83", "O 95 (InGaZn) 3.92 4.35 4.21 -3.99 4.40 1.00", "Ga 21 (4 O) 3.93 -9.1 9.2 9.2 9.6 0.91", "Ga 46 (5 O) 3.98 -15.7 -14.7 -14.8 -15.2 0.11"]}, "run_times": ["r²SCAN ground state, with core levels and field gradients, in VASP, 2 runs (168 to 169 atoms): 820 to 902 s each on 16 vCPUs (AMD EPYC, Intel Xeon).", "LAK ground state, with core levels and field gradients, in VASP (169 atoms): 1,002 s on 16 vCPUs (AMD EPYC).", "HSE06 ground state, with core levels and field gradients, in VASP (169 atoms): 3,837 s on 16 vCPUs (Intel Xeon)."]}